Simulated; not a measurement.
{"formula": "SrCaMg2F8", "space_group": "I-4", "property": "point defect", "of": {"defect": "F vacancy", "site_is_one_of": [["F", "8g", 0.165, 0.252, 0.4089], ["F", "8g", 0.1827, 0.749, 0.8346]]}, "method": {"name": "HSE06 supercell at one k-point, with the atoms held where r²SCAN left them after a search in PBEsol, and corrected for its size", "program": "VASP 6.6.1, with our DFT code for the band gap and the permittivities, and pydefect 0.10.1 for the correction", "known_error": "Seven anion vacancies' levels were 0.5 eV from measured ones on average."}, "notes": ["Charges from +1 to −1 were calculated, in a supercell of 60 atoms whose images lie 10.1 Å apart. There, at one mean-value k-point, away from Γ, VASP relaxed six defect structures with PBEsol, and then, with r²SCAN, the best at each charge that the defect held. A relaxation stops, often at its first step in the second functional, once it is predicted to gain under 4 meV more in the first or 8 meV in the second, and that gain is counted. One that runs out of steps may have up to 50 meV left. The size correction (after Kumagai and Oba) uses a static permittivity of 10.6 to 13.9 by axis.", "The remaining notes are on the crystal's structure and ground state.", "The gap of a halide in r²SCAN is typically 25 to 35% too narrow, by our tests."], "caution": "Some of these results are doubtful; see the notes after them.", "structure": {"cell": {"a": 5.33, "c": 11.206}, "sites": [["Sr", "2a", 0, 0, 0], ["Ca", "2c", 0, 0.5, 0.25], ["Mg", "2b", 0, 0, 0.5], ["Mg", "2d", 0, 0.5, 0.75], ["F", "8g", 0.165, 0.252, 0.4089], ["F", "8g", 0.1827, 0.749, 0.8346]], "relaxed_in": "r²SCAN", "starting_structure": "a calculated one from the Alexandria database"}, "values": {"host_band_gap_eV": 9.15, "stable_charges": [1, -1], "further_charges_may_be_stable": true, "transition_levels": [{"charges": "+1/-1", "above_valence_band_eV": 7.66, "below_conduction_band_eV": 1.49}]}, "ground_state": {"method": "r²SCAN", "program": "our DFT code", "energy_above_hull_meV_per_atom": 67, "magnetic_order": "none"}, "notes_on_the_results": {"notes": ["From another starting structure this defect rearranged the whole cell, so a lower form exists, its energies are upper limits, and its levels may be wrong.", "VASP then ran HSE06 on three of the defect's structures and on the perfect cell, with the atoms held. Those are the states that were stable in r²SCAN or might become so, and the hybrid hasn't tested any other charge. The valence-band top is the perfect cell's highest level, moved by r²SCAN's step from its k-point to the true top, and the gap of 9.2 eV is HSE06's by our DFT code.", "As the Fermi level rises through the gap, the defect's charge goes from +1 to −1. (+1/−1) lies 7.66 eV above the valence-band top and 1.49 eV below the conduction-band bottom. It takes more than one electron at once, but there the charge 0 lies 0.02 eV higher, so near that a negative U isn't shown.", "Counting from the valence-band top, the study from r²SCAN's energies, in the same gap, has (+1/0) at 7.61 eV; (0/−1) at 7.62 eV.", "At a charge of +1, its nearest Mg (at first 1.90 Å away) moves about 0.65 Å outwards. At a charge of −1, its nearest Mg (at first 1.90 Å away) moves about 0.2 Å inwards.", "It didn't settle on every site, so a lower one may have been missed.", "HSE06 often makes so wide a gap too narrow, by a few tenths of an eV or, in the widest, by over 2 eV, so levels may lie further from one edge or both than is given, and one just inside the true gap may be missed."]}, "run_times": {"this_property": ["Our DFT code, r²SCAN single point (12 atoms, 75 k-points): 9 s on 4 vCPUs (Intel Xeon).", "Our DFT code, HSE06 single point with band energies (12 atoms, 32 k-points, bands at 1 k-point): 19 s on 16 vCPUs (AMD EPYC).", "Our DFT code, r²SCAN single point with band energies (12 atoms, 128 k-points, bands at 4 k-points): 15 s on 4 vCPUs (Intel Xeon).", "Our DFT code, r²SCAN DFPT Γ-point phonons, permittivity and Born charges with their ground state (12 atoms, 75 k-points, further k-points of its own for the field's response): 37 s on 16 vCPUs (Intel Xeon).", "pydefect, finite-size charge corrections, 7 runs: 1 to 3 s each on 4 vCPUs (AMD EPYC), summing to 14 s.", "Its runs, timed or not, include those on the perfect crystal, and the semilocal search for the defect's structures."]}}